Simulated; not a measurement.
{"film": "hydrogenated amorphous silicon, with 10% H", "guest": "In", "charge": "+1", "method": "Plane-wave PAW DFT in our DFT code, at Γ, in fixed periodic cells with one added atom of the guest. Many starts were proposed by a learned potential, and r²SCAN found every structure here, with a cutoff of 330 eV, coarse grids and a held total spin. Energies are single points at those structures, with a free spin and the program's search for lower electronic states, in r²SCAN, r²SCAN+rVV10 and PBEsol at 570 eV, and in HSE06 and DD-PBE0 at 510 eV. (The cutoffs are smooth, and the program's warnings quote their upper ends, 10% higher.) Another method may prefer another site, spin or path than r²SCAN's. DD-PBE0 is PBE0 with 1/ε∞ of exact exchange, here 0.09. A full shell with a wide gap was tested for a magnetic state only in r²SCAN. There is no spin–orbit coupling, and no thermal or zero-point term. A cell's highest filled and lowest empty Kohn–Sham levels are given where they lie at the guest, shifted for its images, which can put them outside the gap.", "cells": "The film is modelled by 6 periodic cells, with no surface, which were chosen from 20 for a low energy, a wide gap and few dangling bonds. First learned NEP potentials quenched them from the melt at a median rate of about 20 K/ps and a chosen density, with springs against gas molecules, and the learned PET-MAD-S 1.6 annealed those. r²SCAN, in an earlier build of our DFT code, then aged each by keeping whichever of over 100 local disturbances lowered it, and r²SCAN+rVV10 relaxed it to zero stress. This record uses 3 of them.", "check_against_measurements": "This has only loose comparisons, with trap-limited diffusion in amorphous silicon without hydrogen. r²SCAN's barriers of Cu⁺, Ag⁺ and Li⁺ are 9%, 27% and 41% under those, and neutral Au's is 29% over. In the method's main check, which it missed, singly charged ions' barriers in SiO₂ and As₂Se₃ were about a quarter too low.", "known_errors": "Cells' barriers scatter by a median 21% of their mean. A missed chain leaves a barrier too high, and a missed site too low. Searched twice as hard from another seed, 11 barriers under 2.8 eV moved by a mean of 7% (37% at worst). Higher ones are usually too high: 11 moved by a mean of 12% (39% at worst), mostly downwards. The RPA, at r²SCAN's structures, differed from 113 full shells' barriers by a mean of 4%, and VASP's r²SCAN from 14 barriers by 1%. In cells four times as large, 9 barriers at charge +1 moved by a mean of 1.4%, and 3 other saddles weren't found again. Real films have rarer and deeper traps, and other defects, than a few small cells do.", "film_alone": {"atoms_in_a_cell": {"H": 12, "Si": 108}, "density_g_per_cm3": 2.16, "r²SCAN_permittivity_at_Γ_as_a_median_of_three_cells": {"static": 11.52, "optical": 11.04}, "gap_at_Γ_eV": {"r²SCAN": 1.27, "r²SCAN+rVV10": 1.26, "PBEsol": 1.04, "HSE06": 1.65, "DD-PBE0": 1.51}}, "definitions": "A cell's barrier is the highest top on the lowest chain of hops found that takes the guest from its lowest site to a site at least 10 Å away, and counts from the lowest site. The search, in r²SCAN, pulled the guest from the low sites in many directions, ran elastic bands between some of them, converged the saddles that mattered, and relaxed to both sides of each. The other methods were run only at the first site and r²SCAN's one or two highest tops, so they can miss their own highest. It's that atom's own barrier, with no field and no other defect. The charge is the whole cell's, and the barrier has no correction for its images. The film's strain energy is that of its atoms as they stand, with the guest taken away, over the untouched film. Its lasting change compares the last site with the first, each emptied and relaxed. Two of the film's atoms count as bonded up to 0.33 Å over their covalent radii's sum, unless both are Si, Ge, B or P and they share two or more N, O or C neighbours. A bond is listed as broken or made only if their distance also changes by over 0.5 Å, and a metal's contacts with metals, Si or Ge aren't listed.", "this_charge's_mean_energy_over_the_stablest_at_mid-gap_eV": {"r²SCAN": 0.0, "HSE06": 0.0}, "methods_spread_percent_of_r²SCAN's": 20, "methods_agree_on_the_cells'_order": false, "rates": {"about": "log₁₀ of the rate a second of such a move, from each method's mean barrier, with an assumed prefactor of 10¹³ a second, no field, and the film and the charge unchanged. An error of 0.2 eV is 1.5 powers of ten at 400 °C.", "100 °C": {"r²SCAN": -23.1, "r²SCAN+rVV10": -22.9, "PBEsol": -16.2, "HSE06": -23.5, "DD-PBE0": -20.5, "r²SCAN's_slowest_and_fastest_cells": [-25.7, -19.7]}, "400 °C": {"r²SCAN": -7.0, "r²SCAN+rVV10": -6.9, "PBEsol": -3.2, "HSE06": -7.2, "DD-PBE0": -5.6, "r²SCAN's_slowest_and_fastest_cells": [-8.5, -5.1]}}, "by_cell": {"cell 1": {"search": "4 paths that a learned potential proposed, 160 pulls (45 of them drawing together atoms of the film that had lost a bond) and 15 bands met 99 sites and 1 converged saddles, in 14,297 force calls, of which the last 7,953 gained little or nothing.", "r²SCAN": {"lowest_site": {"film's_bonds_changed": {"broken": {"Si–Si": 11}, "made": {"Si–Si": 8}}, "cell's_moment_μB": 0, "film's_strain_energy_eV": 2.67, "atoms_within_3.6_Å_of_the_guest_xyz": "Si 1.84 -1.73 0.62; Si -0.48 1.01 2.42; Si 0.75 -0.18 -2.60; Si -1.51 -2.27 -0.60; Si -2.70 -0.37 -0.91; Si -1.16 3.17 -0.79; Si -2.24 1.52 -2.29"}, "highest_top": {"distance_from_the_lowest_site_Å": 2.5, "film's_bonds_changed_since_then": {"broken": {"Si–Si": 5}, "made": {"Si–Si": 5}}, "neighbours_Å": "Si 2.53, Si 2.55, Si 2.83, Si 2.92", "cell's_moment_μB": 0, "film's_strain_energy_eV": 4.24, "atoms_within_3.6_Å_of_the_guest_xyz": "Si -1.56 -0.95 -1.74; Si 0.79 2.24 0.92; Si 1.45 -2.32 0.75; Si 0.02 -1.20 2.67; Si 2.28 -1.63 -1.43; Si 0.50 -1.08 -2.92; Si -2.23 -1.63 2.08; Si -0.82 -3.30 0.71; Si -2.47 1.17 -2.21"}, "hops": [{"top_eV": 2.21, "top_is": "the highest point of a pull or a band, as no saddle converged", "neighbours_at_the_top_Å": "Si 2.56, Si 2.57, Si 2.61, Si 2.69, Si 2.99", "next_site_eV": 1.26, "neighbours_there_Å": "Si 2.59, Si 2.65, Si 2.69, Si 2.87, Si 2.90, Si 2.97", "guest_moves_Å": 1.2, "film's_largest_move_Å": 1.7}, {"top_is": "the highest point of a pull or a band, as no saddle converged", "neighbours_at_the_top_Å": "Si 2.50, Si 2.54, Si 2.92, Si 2.98, Si 3.04", "next_site_eV": 2.44, "neighbours_there_Å": "Si 2.54, Si 2.58, Si 2.98, Si 3.07, Si 3.07", "guest_moves_Å": 1.4, "film's_largest_move_Å": 1.7}, {"top_eV": 2.87, "neighbours_at_the_top_Å": "Si 2.53, Si 2.55, Si 2.83, Si 2.92", "next_site_eV": 1.83, "neighbours_there_Å": "Si 2.53, Si 2.56, Si 3.02, Si 3.03", "guest_moves_Å": 0.4, "film's_largest_move_Å": 1.2}, {"top_eV": 2.46, "top_is": "the highest point of a pull or a band, as no saddle converged", "neighbours_at_the_top_Å": "Si 2.54, Si 2.69, Si 2.98, Si 3.10", "next_site_eV": 0.33, "neighbours_there_Å": "Si 2.54, Si 2.56, Si 2.60", "guest_moves_Å": 2.3, "film's_largest_move_Å": 1.9, "lesser_sites_passed": 1}, {"top_eV": 2.17, "top_is": "the highest point of a pull or a band, as no saddle converged", "neighbours_at_the_top_Å": "Si 2.58, Si 2.64, Si 2.76, Si 2.88", "next_site_eV": 0.58, "neighbours_there_Å": "Si 3.08", "guest_moves_Å": 2.0, "film's_largest_move_Å": 2.1}, {"top_eV": 1.19, "top_is": "the highest point of a pull or a band, as no saddle converged", "neighbours_at_the_top_Å": "Si 2.78, Si 2.95, Si 2.98, Si 3.05", "next_site_eV": 1.14, "neighbours_there_Å": "Si 2.75, Si 2.94, Si 2.96, Si 3.00, Si 3.06, Si 3.08, Si 3.12", "guest_moves_Å": 5.6, "film's_largest_move_Å": 0.5, "lesser_sites_passed": 1}], "film's_bonds_changed_at_the_end": {"broken": {"Si–Si": 8}, "made": {"Si–Si": 11}}, "lasting_change_in_the_film_eV": -1.95}}, "cell 2": {"search": "6 paths that a learned potential proposed, 89 pulls and 11 bands met 72 sites and 0 converged saddles, in 10,373 force calls, of which the last 4,514 gained little or nothing.", "r²SCAN": {"lowest_site": {"film's_bonds_changed": "none", "neighbours_Å": "Si 2.92, Si 2.96, Si 3.09", "cell's_moment_μB": 0, "film's_strain_energy_eV": 0.07}, "highest_top": {"distance_from_the_lowest_site_Å": 8.7, "film's_bonds_changed_since_then": {"broken": {"Si–Si": 2}, "made": {"Si–Si": 2}}, "cell's_moment_μB": 0, "film's_strain_energy_eV": 1.37, "atoms_within_3.6_Å_of_the_guest_xyz": "Si -0.23 2.49 0.50; H 1.59 -1.69 1.13; Si 0.99 -1.61 -1.78; Si 0.53 -2.60 0.55; Si -1.34 -1.53 1.86; Si -1.59 0.90 2.13; H 1.62 -0.02 2.34; Si 1.95 0.62 -2.18; Si 0.49 2.45 -1.82"}, "hops": [{"top_eV": 2.01, "top_is": "the highest point of a pull or a band, as no saddle converged", "neighbours_at_the_top_Å": "Si 2.65, Si 2.75, Si 2.77, Si 2.79, Si 2.86, Si 2.92, Si 2.93, Si 2.99", "next_site_eV": 1.64, "neighbours_there_Å": "Si 2.72, Si 2.75, Si 2.83, Si 2.85, Si 2.85, Si 2.87, Si 2.93, Si 2.98, Si 3.02, Si 3.06", "guest_moves_Å": 3.7, "film's_largest_move_Å": 0.2, "lesser_sites_passed": 1}, {"top_eV": 2.11, "top_is": "the highest point of a pull or a band, as no saddle converged", "next_site_eV": 0.7, "neighbours_there_Å": "Si 2.82, Si 2.85, Si 2.87, Si 2.87, Si 3.00, Si 3.07", "guest_moves_Å": 2.5, "film's_largest_move_Å": 0.2}, {"top_eV": 1.65, "top_is": "the highest point of a pull or a band, as no saddle converged", "neighbours_at_the_top_Å": "Si 2.68, Si 2.75, Si 2.80, Si 2.82, Si 2.82, Si 2.88, Si 2.88, Si 3.08", "next_site_eV": 1.02, "neighbours_there_Å": "Si 2.57, Si 2.58, Si 2.78, Si 2.93, Si 3.01, Si 3.06, Si 3.11", "guest_moves_Å": 2.8, "film's_largest_move_Å": 1.5}, {"top_eV": 2.05, "top_is": "the highest point of a pull or a band, as no saddle converged", "neighbours_at_the_top_Å": "Si 2.54, Si 2.55, Si 2.64, Si 2.77, Si 2.80, Si 2.83", "next_site_eV": 0.03, "neighbours_there_Å": "Si 2.94, Si 3.02, Si 3.07, Si 3.12", "guest_moves_Å": 3.2, "film's_largest_move_Å": 1.4}, {"top_eV": 1.65, "top_is": "the highest point of a pull or a band, as no saddle converged", "neighbours_at_the_top_Å": "Si 2.74, Si 2.99, Si 3.04, Si 3.06", "next_site_eV": 0.45, "neighbours_there_Å": "Si 2.98, Si 3.02, Si 3.03, Si 3.05, Si 3.07, Si 3.11", "guest_moves_Å": 0.3, "film's_largest_move_Å": 1.3}, {"top_eV": 2.42, "top_is": "the highest point of a pull or a band, as no saddle converged", "next_site_eV": 0.59, "neighbours_there_Å": "H 2.02, Si 2.77, Si 2.90, Si 3.00", "guest_moves_Å": 4.9, "film's_largest_move_Å": 0.3}], "film's_bonds_changed_at_the_end": {"broken": {"Si–Si": 2}, "made": {"Si–Si": 2}}, "lasting_change_in_the_film_eV": 0.22}}, "cell 3": {"search": "3 paths that a learned potential proposed, 164 pulls (15 of them drawing together atoms of the film that had lost a bond) and 16 bands met 93 sites and 0 converged saddles, in 16,257 force calls, of which the last 4,415 gained little or nothing.", "r²SCAN": {"lowest_site": {"film's_bonds_changed": {"broken": {"Si–Si": 5}, "made": {"Si–Si": 4}}, "neighbours_Å": "Si 2.60, Si 2.63, Si 2.64", "cell's_moment_μB": 0, "film's_strain_energy_eV": 1.64, "atoms_within_3.6_Å_of_the_guest_xyz": "Si 2.32 0.06 -1.17; Si -0.85 -1.80 1.72; Si -1.73 1.35 -1.46; Si 0.60 2.98 1.10"}, "highest_top": {"distance_from_the_lowest_site_Å": 10.4, "film's_bonds_changed_since_then": {"broken": {"Si–Si": 5}, "made": {"Si–Si": 5}}, "neighbours_Å": "Si 2.74, Si 2.74, Si 2.75, Si 2.90, Si 2.95, Si 3.01, Si 3.11", "cell's_moment_μB": 0, "film's_strain_energy_eV": 1.03, "atoms_within_3.6_Å_of_the_guest_xyz": "Si -0.63 -2.45 -1.05; Si -1.25 0.56 2.38; H -2.73 -0.13 -0.17; Si 1.07 2.33 1.00; Si -2.37 -0.89 -1.40; Si 0.21 -2.67 1.13; Si -1.31 2.48 0.93; Si 1.39 -1.64 -2.10; Si 1.12 0.71 2.81; Si 2.92 -0.01 -1.16; Si 2.00 -1.43 2.07; Si -1.50 2.67 -1.41; Si -1.58 0.77 -2.88; Si 2.60 2.27 -0.79"}, "hops": [{"top_eV": 2.41, "top_is": "the highest point of a pull or a band, as no saddle converged", "neighbours_at_the_top_Å": "Si 2.53, Si 2.66, Si 2.85", "next_site_eV": 1.67, "neighbours_there_Å": "Si 2.73, Si 2.83, Si 2.98", "guest_moves_Å": 2.6, "film's_largest_move_Å": 2.1}, {"top_eV": 2.44, "top_is": "the highest point of a pull or a band, as no saddle converged", "neighbours_at_the_top_Å": "Si 2.83, Si 3.12", "next_site_eV": 0.55, "neighbours_there_Å": "H 2.25, Si 2.93", "guest_moves_Å": 1.2, "film's_largest_move_Å": 1.8, "lesser_sites_passed": 1}, {"top_eV": 0.86, "top_is": "the highest point of a pull or a band, as no saddle converged", "neighbours_at_the_top_Å": "H 2.30", "next_site_eV": 0.44, "neighbours_there_Å": "Si 2.98, Si 3.04", "guest_moves_Å": 3.2, "film's_largest_move_Å": 0.1, "lesser_sites_passed": 1}, {"top_eV": 2.16, "top_is": "the highest point of a pull or a band, as no saddle converged", "neighbours_at_the_top_Å": "Si 2.65, Si 2.73", "next_site_eV": 1.47, "neighbours_there_Å": "Si 2.83, Si 2.85, Si 2.88, Si 2.93, Si 2.97", "guest_moves_Å": 5.1, "film's_largest_move_Å": 0.3}, {"top_eV": 2.61, "top_is": "the highest point of a pull or a band, as no saddle converged", "neighbours_at_the_top_Å": "H 2.11, Si 2.57, Si 2.81, Si 2.91", "next_site_eV": 2.21, "neighbours_there_Å": "H 1.98, Si 2.49, Si 2.64, Si 2.79, Si 2.82", "guest_moves_Å": 2.3, "film's_largest_move_Å": 1.5}, {"top_is": "the highest point of a pull or a band, as no saddle converged", "neighbours_at_the_top_Å": "Si 2.74, Si 2.74, Si 2.75, Si 2.90, Si 2.95, Si 3.01, Si 3.11", "next_site_eV": 1.71, "neighbours_there_Å": "Si 2.73, Si 2.81, Si 2.83, Si 2.84, Si 2.88, Si 2.96, Si 2.96, Si 3.03, Si 3.06", "guest_moves_Å": 3.4, "film's_largest_move_Å": 1.5, "lesser_sites_passed": 1}], "film's_bonds_changed_at_the_end": {"broken": {"Si–Si": 4}, "made": {"Si–Si": 5}}, "lasting_change_in_the_film_eV": -2.69}}}, "doubts": ["Some of these results are doubtful; see the notes after them."], "notes_on_the_results": {"doubts": ["At the highest top in cell 1, the program questions the state or energy in HSE06 and DD-PBE0 (gap_may_close).", "In the single step over the highest top in cell 1, one of the film's atoms moves 1.2 Å, and the guest only 0.4 Å. That may be what frees the guest, or a lower chain may avoid it.", "At the highest top in cell 2, the program questions the state or energy in DD-PBE0 (gap_may_close).", "The highest top in cell 2 is the highest point of a pull or a band, as no saddle converged, so it's rough, and more often too high than too low.", "At the highest top in cell 3, the program questions the state or energy in HSE06 and DD-PBE0 (gap_may_close).", "The highest top in cell 3 is the highest point of a pull or a band, as no saddle converged, so it's rough."]}, "run_times": ["further relaxations at one charge, in r²SCAN at the searches' cutoff, in our DFT code, 3 runs (121 atoms): 3,329 to 4,775 s each on 8 vCPUs (Intel Xeon).", "a stretch of the search for hops, in r²SCAN at the searches' cutoff, in our DFT code, 10 runs (121 atoms): 1,686 to 8,265 s each on 16 vCPUs (AMD EPYC, Intel Xeon, Intel Xeon 6975P-C).", "searches for saddles and their ends with a learned potential, and not DFT, 6 runs (121 atoms): 124 to 693 s each on one shared H100.", "saddles from proposed paths, in r²SCAN at the searches' cutoff, in our DFT code, 3 runs (121 atoms): 7,720 to 14,703 s each on 8 vCPUs (AMD EPYC, Intel Xeon).", "bands that could complete a lower chain, in r²SCAN at the searches' cutoff, in our DFT code, 3 runs (121 atoms): 20 to 60 s each on one H100.", "single points in r²SCAN, with the search for lower states, in our DFT code, 12 runs (120 to 121 atoms): 180 to 1,343 s each on 8 vCPUs (AMD EPYC, Intel Xeon).", "single points in r²SCAN, then r²SCAN+rVV10, then PBEsol, with the search for lower states, in our DFT code, 8 runs (121 atoms): 127 to 767 s each on 8 vCPUs (AMD EPYC, Intel Xeon).", "single points in HSE06, then DD-PBE0, with the search for lower states, in our DFT code, 8 runs (121 atoms): 25 to 38 s each on one H100.", "relaxations of the film with the guest taken out, in r²SCAN at the searches' cutoff, in our DFT code, 3 runs (120 atoms): 1,699 to 6,574 s each on 4 vCPUs (Intel Xeon)."]}